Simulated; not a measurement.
{"formula": "RuRhP", "space_group": "F-43m", "property": "Mössbauer parameters", "of": {"nucleus": "99Ru"}, "method": {"name": "r²SCAN", "program": "dft", "known_error": "In our tests its isomer shifts missed 11 measured ones by 0.06 mm/s on average, of a range of 1.9."}, "notes": ["The parameters are for atoms at rest. Velocities are for the γ ray of 89.4 keV.", "The isomer shift is against Ru metal, from the density at the nucleus by a straight line that is fitted to the measured shifts of 11 sites. Four of those are complex ions, which we calculated in salts of our own choice."], "structure": {"cell": {"a": 5.51}, "sites": [["Ru", "4a", 0, 0, 0], ["Rh", "4b", 0.5, 0.5, 0.5], ["P", "4c", 0.25, 0.25, 0.25]], "relaxed_in": "r²SCAN", "starting_structure": "a calculated one from the Alexandria database"}, "values": {"sites": {"Ru": {"isomer_shift_mm_per_s": -0.51, "quadrupole_coupling_mm_per_s": 0}}}, "ground_state": {"method": "r²SCAN", "program": "dft", "energy_above_hull_meV_per_atom": 49, "magnetic_order": "none"}, "notes_on_the_results": {"notes": ["By Löwdin's projections, Ru's d orbitals hold 7.47 electrons. These counts move charge from anions to cations, so they compare only between sites with like neighbours, and to about 0.03 electron."]}, "run_times": {"this_property": ["r²SCAN single point with electric field gradients, 2 runs (3 atoms): 11 s (21×21×21 k-mesh) and 22 s (29×29×29 k-mesh) on 4 vCPUs (AMD EPYC).", "r²SCAN single point (3 atoms, 17×17×17 k-mesh): 9 s on 4 vCPUs (AMD EPYC).", "Together these used 2.8 vCPU-minutes."]}}